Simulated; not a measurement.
{"film": "amorphous In–Ga–Zn oxide (In:Ga:Zn = 1:1:2)", "defect": "an oxygen vacancy", "method": "Plane-wave PAW DFT in VASP 6.6.1, with the potentials In_d, Ga_d_GW, Zn, O and H, at 450 eV, in a periodic amorphous cell of about 72 metal atoms, made self-consistent at the one k-point (¼, ¼, ¼). Each run begins with a rough one in PBEsol, which in a charged cell gives a BRMIX warning, as it starts from neutral atoms. Every run is a single point at a structure that r²SCAN relaxed in our DFT code, in a cell that a learned potential had quenched. A defect's structure is a minimum from a search about one site. It needn't be the lowest there, nor its charge the stable one. The cell has one defect for about 100 O, and a uniform background cancels any charge. Its O are matched to the perfect film's by the least movement, which also names any vacant site, and a distance from the defect is from the nearest of that site and its H. r²SCAN and LAK are meta-GGAs, and HSE06 is a screened hybrid. A hyperfine coupling, as ESR or ENDOR sees it, is between the cell's one unpaired electron and a nucleus, with the atoms at rest, scalar relativity and no spin–orbit coupling. It has an isotropic (Fermi contact) part and a dipolar one, and its principal values include both. The core's polarisation is included for O, and left out for the metals. The nuclear g-factors are 5.586 for ¹H, −0.758 for ¹⁷O, 1.231 for ¹¹⁵In, 1.344 for ⁶⁹Ga and 0.350 for ⁶⁷Zn, from PySCF's table. An atom's spin is that within its own sphere, so the atoms' spins add up to less than one, and H's small sphere holds only about 37% of a neutral H atom's. The spread is the share of the atoms over which the spin lies, by the participation ratio of their spins' sizes. The pattern's standard deviation is that in field of all the ESR lines together, resolved splittings included, from the couplings of all the cell's In, Ga and H, taken as those isotopes, over all directions, at a g of 2 and in a much greater field. It isn't one line's width, and where one nucleus gives most of it, ESR may see separate lines. In, Ga and Zn count as bonded to O within 2.65, 2.35 and 2.5 Å, and to H within 2.45, 2.2 and 2.25, and H to O within 1.3.", "film's_making": "The film is modelled by 8 cubic, periodic and stoichiometric cells of 162 atoms, with no surface and no hydrogen of their own. A learned potential cooled each from a melt, at 30 K/ps from 1,900 to 700 K, at no pressure. Most compositions were cooled more slowly, but those like this one then tend to crystallise. r²SCAN relaxed the cells to zero pressure, though a cube keeps a shear stress of about 1 GPa, and aged them: it put a vacancy (neutral, and +2) or a proton at each O, or a hydride beside each metal atom, relaxed, undid that and relaxed again, and kept any form that was over 0.04 eV lower with no O–O or metal–metal bond. A wider search can still find lower ones. A sputtered or ALD film isn't made so, and its structure may differ.", "known_errors": "Such a form is almost never the stable one, and many sites have none. Of about 2,100, 99% lay over the mean of the two neighbouring charges in HSE06, and a neutral H atom by 1.7 to 3.2 eV. In eight small radicals in r²SCAN, each element's largest principal values were on average within 3% of those of PySCF with all electrons. In another, whose spin lies in a p orbital of O, r²SCAN's isotropic part there was 50% too large, and HSE06's 4%. At a Zn with spin in its d shell, the core's term that is left out can exceed the isotropic coupling. In six defects' cells in r²SCAN, four k-points moved the largest isotropic coupling by at most 3%, though in three the gap closed, so a larger cell, which wasn't tried, might not hold the electron so. LAK's and HSE06's values are at r²SCAN's structure, and would differ at their own. No second code has repeated a film.", "lab_check": "Against the largest principal values at ten nuclei, of interstitial Zn in ZnSe, H in CaF₂, muonium in MgO and the radicals ZnH, GaO and InO, HSE06's median miss was 5%, with eight within 30%, which passes our bars of 15% and three quarters. r²SCAN's was 5%, and LAK's 6%. But the only Ga and In among them, in GaO and InO, were 46 and 68% too small in HSE06, 30 and 44% in r²SCAN, and 10 and 12% in LAK. We found no measured coupling of a vacancy, or in a film.", "series": "Hyperfine couplings: oxygen vacancies in amorphous In–Ga–Zn oxide (In:Ga:Zn = 1:1:2)", "cell": {"name": "cell 1, site 132", "atoms_with_no_defect": "In18 Ga18 Zn36 O90", "side_Å": 12.81, "film's_density_g/cm³": 5.67}, "charge": "+1", "metals_about_the_vacant_site_in_the_perfect_film": "Ga2Zn", "about_this_form": ["This form is a minimum in r²SCAN, but not in HSE06. Relaxing it in HSE06 in our DFT code led to another structure, with a move of 0.5 Å. All values here, HSE06's included, are at r²SCAN's structure."], "electrons": "one more than O²⁻, OH⁻, H⁻ and H₂ need", "spin's_spread": {"r²SCAN": 0.057, "LAK": 0.056, "HSE06": 0.05}, "atom_with_the_most_spin_in_its_sphere": {"r²SCAN": "Ga 18", "LAK": "Ga 18", "HSE06": "Ga 18"}, "nuclei,_which_are_any_H_and_the_atoms_with_the_most_spin_or_contact_density": [{"nucleus": "⁶⁹Ga of atom 18", "neighbours": "O at 1.81, 1.86 and 1.87 Å; nearest metal Ga at 2.88 Å", "from_the_defect_Å": 1.53, "in_the_perfect_film": "O at 1.79, 1.81, 1.86 and 1.87 Å; nearest metal In at 2.81 Å", "moved_from_there_Å": 0.28, "spin_in_s,_p_and_d": {"r²SCAN": "0.062 0.102 0.010", "LAK": "0.064 0.102 0.009", "HSE06": "0.065 0.106 0.011"}, "isotropic_coupling_MHz": {"r²SCAN": 1151, "LAK": 1202, "HSE06": 1188}, "principal_values_MHz": {"r²SCAN": [1082, 1083, 1288], "LAK": [1129, 1129, 1349], "HSE06": [1115, 1116, 1331]}}, {"nucleus": "⁶⁹Ga of atom 22", "neighbours": "O at 1.88, 1.93, 1.93 and 2.07 Å; nearest metal Zn at 2.81 Å", "from_the_defect_Å": 1.76, "in_the_perfect_film": "O at 1.85, 1.88, 1.95, 1.96 and 2.01 Å; nearest metal Zn at 2.80 Å", "moved_from_there_Å": 0.18, "spin_in_s,_p_and_d": {"r²SCAN": "0.021 0.047 0.015", "LAK": "0.019 0.046 0.015", "HSE06": "0.023 0.050 0.016"}, "isotropic_coupling_MHz": {"r²SCAN": 382, "LAK": 345, "HSE06": 403}, "principal_values_MHz": {"r²SCAN": [345, 347, 454], "LAK": [306, 307, 423], "HSE06": [365, 366, 478]}}, {"nucleus": "¹⁷O of atom 141", "neighbours_(and_how_many_O_each_metal_has)": "Ga at 1.87 Å (3 O), Zn at 2.01 Å (4 O), Zn at 2.01 Å (4 O), In at 2.14 Å (6 O)", "from_the_defect_Å": 2.82, "in_the_perfect_film": "Ga at 1.87 Å (4 O), Zn at 1.93 Å (3 O), Zn at 2.01 Å (4 O), In at 2.18 Å (6 O)", "moved_from_there_Å": 0.11, "spin_in_s,_p_and_d": {"r²SCAN": "0.004 0.064 0.000", "LAK": "0.004 0.065 0.000", "HSE06": "0.004 0.062 0.000"}, "isotropic_coupling_MHz": {"r²SCAN": -34.6, "LAK": -37.5, "HSE06": -34.4}, "principal_values_MHz": {"r²SCAN": [-21.6, -21.8, -60.3], "LAK": [-25.0, -25.2, -62.4], "HSE06": [-21.6, -21.9, -59.8]}}, {"nucleus": "¹⁷O of atom 113", "neighbours_(and_how_many_O_each_metal_has)": "Ga at 1.81 Å (3 O), Zn at 1.99 Å (4 O), In at 2.10 Å (6 O)", "from_the_defect_Å": 2.8, "in_the_perfect_film": "Ga at 1.81 Å (4 O), Zn at 1.96 Å (4 O), In at 2.10 Å (6 O)", "moved_from_there_Å": 0.22, "spin_in_s,_p_and_d": {"r²SCAN": "0.003 0.055 0.000", "LAK": "0.003 0.058 0.000", "HSE06": "0.003 0.052 0.000"}, "isotropic_coupling_MHz": {"r²SCAN": -21.7, "HSE06": -20.2}, "principal_values_MHz": {"r²SCAN": [-10.1, -10.8, -44.2], "LAK": [-12.4, -13.1, -46.2], "HSE06": [-8.9, -9.7, -41.9]}}, {"nucleus": "⁶⁷Zn of atom 64", "neighbours": "O at 1.96, 1.98, 2.03 and 2.03 Å; nearest metal Zn at 3.08 Å", "from_the_defect_Å": 2.02, "in_the_perfect_film": "O at 1.94, 1.96, 2.01 and 2.02 Å; nearest metal Zn at 2.98 Å", "moved_from_there_Å": 0.22, "spin_in_s,_p_and_d": {"r²SCAN": "-0.004 -0.002 0.012", "LAK": "-0.004 -0.002 0.011", "HSE06": "-0.003 -0.001 0.009"}, "isotropic_coupling_MHz": {"r²SCAN": -15.8, "LAK": -17.2, "HSE06": -12.7}, "principal_values_MHz": {"r²SCAN": [-12.6, -16.7, -18.0], "LAK": [-13.9, -18.2, -19.4], "HSE06": [-9.8, -13.7, -14.7]}}, {"nucleus": "¹¹⁵In of atom 1", "neighbours": "O at 2.03, 2.14, 2.18, 2.23, 2.26 and 2.55 Å; nearest metal Ga at 2.86 Å", "from_the_defect_Å": 4.3, "in_the_perfect_film": "O at 2.04, 2.18, 2.22, 2.23, 2.23 and 2.26 Å; nearest metal Ga at 2.81 Å", "moved_from_there_Å": 0.08, "spin_in_s,_p_and_d": {"r²SCAN": "0.002 0.000 0.001", "LAK": "0.002 0.000 0.001", "HSE06": "0.002 0.000 0.001"}, "isotropic_coupling_MHz": {"r²SCAN": 53.6, "LAK": 41.6, "HSE06": 47.4}, "principal_values_MHz": {"r²SCAN": [52.5, 52.9, 55.6], "LAK": [40.5, 40.9, 43.6], "HSE06": [46.3, 46.5, 49.5]}}], "ESR_pattern's_standard_deviation_mT": {"whole": {"r²SCAN": 49.1, "LAK": 50.5, "HSE06": 50.6}, "without_the_nucleus_that_adds_most": {"r²SCAN": 16.7, "LAK": 15.0, "HSE06": 17.2}}, "run_times": ["r²SCAN single point with spin, and hyperfine couplings, in VASP (161 atoms): 1,295 s on 16 vCPUs (AMD EPYC).", "LAK single point with spin, and hyperfine couplings, in VASP (161 atoms): 2,508 s on 16 vCPUs (AMD EPYC).", "HSE06 single point with spin, and hyperfine couplings, in VASP (161 atoms): 4,173 s on 32 vCPUs (AMD EPYC)."]}